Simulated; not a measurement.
{"formula": "Pd4Cu3Ge2", "space_group": "C2/m", "property": "electric field gradients and quadrupole couplings", "method": {"name": "r²SCAN", "program": "our DFT code", "known_error": "In our tests on 74 crystals, 83 quadrupole couplings of various elements lay typically 10% from the measured ones, and within 25% four times in five, though small ones can be far off."}, "notes": ["The gradients are for atoms at rest. Vzz is the tensor's principal value of largest size. A coupling is the size of eQVzz/h, for the isotope's tabulated quadrupole moment Q (Stone, IAEA, INDC(NDS)-0833, 2021). A site's number counts its element's sites in the structure's order."], "caution": "Some of these results are doubtful; see the notes after them.", "values": {"sites": {"Pd1": {"Vzz_1e21_V_per_m2": -6.22, "asymmetry": 0.51, "isotope": "105Pd", "quadrupole_coupling_size_MHz": 99.2, "highest_NQR_line_MHz": 28.4}, "Pd2": {"Vzz_1e21_V_per_m2": 4.01, "asymmetry": 0.23, "isotope": "105Pd", "quadrupole_coupling_size_MHz": 64.0, "highest_NQR_line_MHz": 19.0}, "Cu1": {"Vzz_1e21_V_per_m2": 2.03, "asymmetry": 0.99, "isotope": "63Cu", "quadrupole_coupling_size_MHz": 10.8, "highest_NQR_line_MHz": 6.2}, "Cu2": {"Vzz_1e21_V_per_m2": 2.95, "asymmetry": 0.01, "Vzz_axis": "towards a neighbouring Ge", "isotope": "63Cu", "quadrupole_coupling_size_MHz": 15.7, "highest_NQR_line_MHz": 7.86}, "Ge": {"Vzz_1e21_V_per_m2": 5.81, "asymmetry": 0.16, "isotope": "73Ge", "quadrupole_coupling_size_MHz": 27.6, "highest_NQR_line_MHz": 4.58}}}, "structure": {"cell": {"a": 7.848, "b": 3.96, "c": 8.025, "beta": 98.76}, "sites": [["Pd", "4i", 0.0057, 0, 0.3246], ["Pd", "4i", 0.3252, 0, 0.1159], ["Cu", "2a", 0, 0, 0], ["Cu", "4i", 0.339, 0, 0.4658], ["Ge", "4i", 0.3306, 0, 0.775]], "relaxed_in": "r²SCAN", "starting_structure": "a calculated one from the Alexandria database"}, "ground_state": {"method": "r²SCAN", "program": "our DFT code", "energy_above_hull_meV_per_atom": 77, "magnetic_order": "none"}, "notes_on_the_results": {"notes": ["By Löwdin's projections, Cu1's d orbitals hold 9.78 electrons, and dxy + dx²−y² − (dxz + dyz)/2 − dz² is 0.00, with z along the axis of Vzz; Cu2's d orbitals hold 9.77 electrons, and dxy + dx²−y² − (dxz + dyz)/2 − dz² is +0.04, with z along the axis of Vzz. These counts move charge from anions to cations, so they compare only between sites with like neighbours, and to about 0.03 electron. A positive imbalance makes Vzz more positive, but uneven p orbitals, which aren't counted, often outweigh it.", "The gradient at Pd1 and Pd2 is what is left of large parts that cancel. In our repeats of gradients over 0.3 × 10²¹ V/m² that passed our other checks, our DFT code's and VASP's sizes differed by over a quarter at 3 of 36 sites of Pd and 12 of 55 of Pt.", "At Pd1, Pd2 and Ge, a coarser mesh of k-points may change the gradient by up to a quarter, or by 0.04 × 10²¹ V/m² where it is small.", "Where the asymmetry is near 1, Vzz's sign and axis say little."]}, "run_times": {"this_property": ["Our DFT code, r²SCAN single point with electric field gradients, 2 runs (9 atoms): 22 s (1,536 k-points) and 65 s (3,388 k-points) on 16 vCPUs (AMD EPYC).", "Our DFT code, r²SCAN single point (9 atoms, 768 k-points): 30 s on 16 vCPUs (Intel Xeon).", "Together these used 31 vCPU-minutes."]}}